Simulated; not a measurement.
{"material": "amorphous Si₆₃Ca₁₄Zn₁₂B₁₁ oxide", "nominal_atomic_percent": {"B": 4.1, "Ca": 5.21, "O": 62.76, "Si": 23.46, "Zn": 4.47}, "how_its_cells_were_made": "The learned potential PET-MAD-S 1.6 cooled 6 melts of about 99 atoms (starting temperature 4000 to 4500 K) at 110 to 120 K/ps, with its pressure corrected to DFT's, to 45% of their starting temperature, and then to 300 K in a few ps. VASP, in r²SCAN+rVV10 without spin, then relaxed each glass's atoms and volume at 0 K. Springs kept the hot anions from pairing. So fast a quench leaves more disorder than a real glass has, and the composition may really crystallise or unmix.", "caution": "Some of these results are doubtful; see the notes after them.", "cells": 6, "density": {"method": "The volume that VASP's r²SCAN+rVV10 gave after the learned potential's quench.", "known_error": "It was 4% from the measured density (root mean square) in 45 oxide glasses and dense films.", "g_per_cm3": 2.61}, "thermal_conductivity": {"method": "Calculated by the harmonic theory of Allen and Feldman, in r²SCAN+rVV10 without spin, by our plane-wave PAW DFT code. That relaxed each cell's atoms again at its volume, to 0.003 eV/Å, and found its force constants by perturbation theory, at 500 eV and Γ. They were interpolated to 4×4×4 wavevectors, with the long-ranged forces of the Born charges. A mode's diffusivity sums its couplings to the others by the heat flux, and we gave that sum's delta function a Gaussian's standard deviation of 1.4 to 1.5 meV, which is four spacings of the lower half of the modes. The modes have Bose–Einstein statistics, and the structure is frozen at every temperature. Anharmonicity, the long free paths of sound waves, any electrons' heat and a film's interfaces are left out.", "known_error": "It usually reads low, and it failed its check on films. For about 55 bulk oxide glasses at room temperature, it gave a median 0.8 of the measured value, and 0.65 to 1.1 for eight in ten. About a quarter of those were measured as diffusivities, which we multiplied by our own heat capacities. For 19 oxide and nitride films the median was 0.8 too, but that range was 0.5 to 1.6, and it predicted the changes between one laboratory's films no better than assuming none. In–Zn and In–Ga–Zn oxides read 0.45 to 0.75, and no oxide of Hf or Zr could be checked. Other temperatures are nearly unchecked, and the cold values can be much lower still, as Si₃N₄'s was at 100 K.", "numerical_tests": "In tests on three to fourteen oxide cells each, other k-points, a higher cutoff or HSE06 moved the value at 300 K by under 2%. Twice the atoms moved Al₂O₃'s by 2%, and SiO₂'s by −1 ± 8%. VASP's force constants, with our own sum, agreed within 3% in two cells.", "cautions": ["Some of these results are doubtful; see the notes after them."], "at_300_k_w_per_m_k": 0.739, "its_standard_error_over_the_cells": 0.02, "by_cell_at_300_k_w_per_m_k": {"1": 0.726, "2": 0.716, "3": 0.808, "4": 0.778, "5": 0.653, "6": 0.755}, "thermal_diffusivity_at_300_k_mm2_per_s": 0.403, "by_temperature_w_per_m_k": {"100 K": 0.399, "150 K": 0.533, "200 K": 0.625, "250 K": 0.69, "300 K": 0.739, "400 K": 0.807, "500 K": 0.849, "600 K": 0.877}, "notes_on_the_results": {"cautions": ["In cells 1 and 6, some interpolated modes away from Γ are imaginary, and are left out."]}}, "minimum_thermal_conductivity": {"method": "Cahill and Pohl's formula, for comparison, with the speeds of sound from Voigt's averages of VASP's r²SCAN+rVV10 elastic constants. For those a learned potential proposed how the ions follow a strain.", "known_error": "For about 75 oxides and nitrides, the value at 300 K was a median 1.0 times the measured one, and 0.7 to 1.6 for eight in ten. Such cells' Young's moduli average about a fifth under the measured ones, so the speeds are probably a tenth low.", "longitudinal_and_transverse_speeds_km_per_s": [5.14, 2.98], "at_300_k_w_per_m_k": 0.95, "at_high_temperature_w_per_m_k": 1.1}, "thermodynamics": {"method": "Our harmonic sums over the same r²SCAN+rVV10 modes of our DFT code, at constant volume.", "known_error": "They weren't checked against measurements. They leave out anharmonicity, expansion, the glass transition and the configurational entropy.", "heat_capacity_j_per_g_k": {"100 K": 0.279, "150 K": 0.419, "200 K": 0.532, "250 K": 0.626, "300 K": 0.703, "400 K": 0.821, "500 K": 0.901, "600 K": 0.955}, "vibrational_entropy_at_300_k_j_per_k_and_mole_of_atoms": 16.0, "zero_point_energy_mev_per_atom": 97.6}, "vibrations": {"method": "Our sums over the same harmonic r²SCAN+rVV10 modes and Allen–Feldman diffusivities of our DFT code, with the cells pooled. A participation ratio is 1 where all atoms share a mode's energy equally.", "known_error": "They weren't checked against measurements. In four cells of various glasses, VASP's wavenumbers agreed within about 5 cm⁻¹ (root mean square). So small a cell describes the lowest band poorly, and overstates a localised mode's participation ratio.", "columns": ["per cent of the modes", "their mean diffusivity in mm²/s", "per cent of the conductivity at 300 K", "their mean participation ratio at Γ", "per cent of the infrared intensity at Γ, by the Born charges of every cell"], "by_wavenumber_per_cm": {"0 to 100": [7.9, 0.713, 22.2, 0.31, 0.4], "100 to 200": [14.1, 0.544, 29.3, 0.38, 1.8], "200 to 300": [12.5, 0.428, 18.9, 0.42, 2.6], "300 to 400": [12.0, 0.323, 12.3, 0.44, 4.7], "400 to 500": [11.1, 0.277, 8.4, 0.41, 9.1], "500 to 600": [6.5, 0.187, 2.9, 0.3, 4.2], "600 to 700": [5.1, 0.184, 1.8, 0.27, 2.7], "700 to 800": [5.5, 0.201, 1.7, 0.25, 4.7], "800 to 900": [4.2, 0.101, 0.5, 0.16, 6.0], "900 to 1000": [5.1, 0.095, 0.4, 0.11, 16.7], "1000 to 1100": [7.6, 0.188, 0.9, 0.18, 25.1], "1100 to 1200": [5.3, 0.225, 0.6, 0.15, 11.0], "1200 to 1300": [1.4, 0.123, 0.1, 0.05, 3.5], "1300 to 1400": [0.7, 0.063, 0.0, 0.03, 2.7], "1400 to 1500": [0.7, 0.055, 0.0, 0.02, 3.4], "1500 to 1600": [0.2, 0.082, 0.0, 0.02, 1.2], "2000 to 2100": [0.1, 0.016, 0.0, 0.02, 0.3]}}, "dielectric_response": {"method": "Perturbation theory in r²SCAN+rVV10 by our DFT code, on a shifted 2×2×2 mesh, with the ions' part from the harmonic modes at Γ. One soft mode can dominate that part in a cell, so these are medians over every cell.", "known_error": "These weren't themselves checked against measurements. In 356 oxide cells both constants were a median 2% above those of a method in VASP, whose static constant erred by about 25% against measured oxides. That one was 1.6 to 1.8 times too high for five of nine films with much La or Zr, and only 0.4 to 0.6 of the four highest measured constants, those of Nb₂O₅, SrTa₂O₆, LaLuO₃ and a bismuth borate.", "electronic_dielectric_constant": 2.4, "static_dielectric_constant": 5.72, "mean_born_charges_e": {"B": 2.18, "Ca": 2.35, "O": -1.66, "Si": 3.17, "Zn": 1.97}}, "notes_on_the_results": {"caution": ["In these cells, as last relaxed in r²SCAN+rVV10 by our DFT code, boron has only two neighbours within 2 Å at 1 of 24 sites. The learned potential's fast quench often leaves such atoms, which a real glass needn't have. In r²SCAN+rVV10, cells with them typically have a harmonic mode at 1,800 to 2,100 cm⁻¹, which cells without them lack."]}, "run_times": ["r²SCAN+rVV10 relaxation, perturbation theory with a field and Allen–Feldman sums in our DFT code, 6 runs (97 to 102 atoms): 389 to 522 s each on 16 vCPUs (AMD EPYC)."]}